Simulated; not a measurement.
{"formula": "Ra2EuSbO6", "space_group": "Fm-3m", "property": "band gap", "method": {"name": "HSE06, without phonons or spin–orbit coupling", "program": "dft", "known_error": "We have no test on trivalent europium, whose empty 4f level may set the gap, and in our tests on three chalcogenides of divalent europium, whose gaps start from 4f levels, HSE06 was 1 to 1.5 eV narrower than the measured gap."}, "notes": ["The least direct gap is taken within one spin.", "HSE06 with spin–orbit coupling isn't set up here for magnets.", "Spin–orbit coupling, which is left out, splits a partly filled f shell, and may change this gap markedly.", "The remaining notes are on the crystal's structure and ground state.", "Nearly all the compounds of Ra from which the hull is built are copies of like elements' compounds, so a missing competing phase is likelier than usual.", "r²SCAN puts Eu's filled 4f levels too high, which narrows the gap of a compound of divalent Eu or closes it, and its volume can be 5% too small. It also binds trivalent Eu too weakly, by about 0.6 eV for each Eu atom beyond its usual error, in our test against measurement.", "r²SCAN can choose the wrong magnetic order, or give one to a crystal that really has none."], "caution": "The crystal's structure or ground state is in some doubt; see the notes after the results.", "values": {"band_gap_eV": 3.34, "gap_type": "indirect", "valence_top_at": "Γ", "conduction_bottom_at": "L", "least_direct_gap_eV": 3.43, "least_direct_gap_at": "L", "band_gap_with_spin_orbit_eV": null}, "structure": {"cell": {"a": 8.598}, "sites": [["Ra", "8c", 0.25, 0.25, 0.25], ["Eu", "4a", 0, 0, 0], ["Sb", "4b", 0.5, 0.5, 0.5], ["O", "24e", 0.2668, 0, 0]], "relaxed_in": "r²SCAN", "starting_structure": "a guess, made by putting other elements into another crystal's structure, with its cell estimated from like compounds, by learned potentials and a fit to DFT's volumes"}, "ground_state": {"method": "r²SCAN", "program": "dft", "energy_above_hull_meV_per_atom": 0, "band_gap_eV": 0.37, "magnetic_order": "ferromagnetic"}, "notes_on_the_results": {"notes": ["Both edges belong to the majority spin.", "The remaining notes are on the crystal's structure and ground state.", "Its Eu has a moment of about 6 μB, which marks it as trivalent, or nearly so. The real trivalent ion has no moment in its ground state, since its orbital moment, which is left out here, cancels its spin. r²SCAN also puts its one empty majority-spin 4f level at or just above the Fermi level, which closes any real gap or makes it far too narrow.", "A distortion to a lower symmetry strains the crystal by up to 0.3%, which is averaged out in the structure that is given."]}, "run_times": {"this_property": ["HSE06 single point with band energies (10 atoms, 50 k-points, bands at 2 k-points, spin-polarised): 5.2 min on 16 vCPUs (Intel Xeon)."]}}